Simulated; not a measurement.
{"formula": "CuAgAu4", "space_group": "Cmmm", "property": "Bader charges", "method": {"name": "r²SCAN, with Bader's analysis of the density", "program": "our DFT code", "known_error": "In our tests on over 100 crystals, our DFT code's and VASP's mean charges of an element differed by 0.01 e in the median, and by about 0.3 e at most, in perchlorates, where our DFT code's match a calculation with all the electrons."}, "notes": ["A Bader charge is not an oxidation state: in a salt it's usually smaller, and in an alloy it also counts how the atoms share the space.", "Our own script averages the atoms' charges, and gives any maximum of the density on a bond between two like atoms of a non-metal or metalloid to those atoms.", "Electrons between the atoms, as in an electride, count as an atom's unless the density has a maximum there.", "The values leave out spin–orbit coupling."], "structure": {"cell": {"a": 4.813, "b": 8.704, "c": 4.792}, "sites": [["Cu", "2a", 0, 0, 0], ["Ag", "2c", 0.5, 0, 0.5], ["Au", "4i", 0, 0.3351, 0], ["Au", "4j", 0, 0.1608, 0.5]], "relaxed_in": "r²SCAN", "starting_structure": "a calculated one from the Alexandria database"}, "values": {"mean_charges_e": {"Cu": 0.41, "Ag": 0.28, "Au": -0.17}, "mean_basin_volumes_Å3": {"Cu": 11.9, "Ag": 14.8, "Au": 18.4}}, "ground_state": {"method": "r²SCAN", "program": "our DFT code", "energy_above_hull_meV_per_atom": 59, "magnetic_order": "none"}, "run_times": {"this_property": ["Our DFT code, r²SCAN single point with Bader charges (6 atoms, 800 k-points): 21 s on 4 vCPUs (AMD EPYC)."]}}